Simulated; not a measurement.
{"formula": "LaYS3", "space_group": "Pnma", "property": "infrared spectrum", "method": {"name": "r²SCAN+rVV10, from the harmonic vibrations at Γ and the Born charges, with the response to a field in r²SCAN", "program": "dft", "known_error": "In our tests of r²SCAN on 200 measured infrared and Raman lines of 41 crystals, half of the frequencies were within 1.6% and nine in ten within 7%, soft ones worst, but no intensity was compared with a measurement."}, "notes": ["By symmetry, the optical modes are 7Ag + 5B1g + 7B2g + 5B3g, seen in Raman spectra alone; 9B1u + 7B2u + 9B3u, seen in infrared spectra alone; and 8Au, seen in neither.", "Only a few kinds of bond are examined in naming a mode's motion, so it may also stretch others.", "The lines are at their harmonic, transverse frequencies. Stability away from Γ wasn't calculated. Intensities are areas, averaged over directions and for a mole of the formula as it's written. A relative one has the largest as 100, and is null where symmetry forbids the line. Brackets give the direction of the field that is absorbed. Only the main shares of the kinetic energy are given.", "The remaining notes are on the crystal's structure and ground state.", "The gap in r²SCAN+rVV10 is typically 20 to 30% too narrow, by our tests."], "caution": "Some of these results are doubtful; see the notes after them.", "values": {"infrared_active_lines": 25, "strongest_line_cm-1": 195, "its_intensity_km_per_mol": 366, "total_intensity_km_per_mol": 3014, "highest_polar_longitudinal_frequency_cm-1": 367, "lines": [{"frequency_cm-1": 36, "symmetry": "Au", "relative_intensity": null, "raman_active": false, "kinetic_energy": "La 44%, S 38%, Y 18%"}, {"frequency_cm-1": 64, "symmetry": "B1g", "relative_intensity": null, "raman_active": true, "kinetic_energy": "La 60%, S 40%"}, {"frequency_cm-1": 72, "symmetry": "B3u (∥ a)", "relative_intensity": 2, "raman_active": false, "kinetic_energy": "La 58%, Y 26%, S 17%"}, {"frequency_cm-1": 73, "symmetry": "B2g", "relative_intensity": null, "raman_active": true, "kinetic_energy": "La 89%"}, {"frequency_cm-1": 75, "symmetry": "B1u (∥ c)", "relative_intensity": 0, "raman_active": false, "kinetic_energy": "La 54%, S 23%, Y 23%"}, {"frequency_cm-1": 76, "symmetry": "B3g", "relative_intensity": null, "raman_active": true, "kinetic_energy": "La 88%"}, {"frequency_cm-1": 77, "symmetry": "B2u (∥ b)", "relative_intensity": 4, "raman_active": false, "kinetic_energy": "Y 74%, S 24%"}, {"frequency_cm-1": 79, "symmetry": "Ag", "relative_intensity": null, "raman_active": true, "kinetic_energy": "La 89%"}, {"frequency_cm-1": 90, "symmetry": "B2u (∥ b)", "relative_intensity": 30, "raman_active": false, "kinetic_energy": "S 39%, La 38%, Y 24%", "motion": "stretches La–S"}, {"frequency_cm-1": 91, "symmetry": "Au", "relative_intensity": null, "raman_active": false, "kinetic_energy": "Y 61%, La 27%"}, {"frequency_cm-1": 100, "symmetry": "Ag", "relative_intensity": null, "raman_active": true, "kinetic_energy": "La 78%, S 22%"}, {"frequency_cm-1": 105, "symmetry": "B1u (∥ c)", "relative_intensity": 32, "raman_active": false, "kinetic_energy": "La 55%, Y 24%, S 21%", "motion": "stretches La–S"}, {"frequency_cm-1": 106, "symmetry": "B3u (∥ a)", "relative_intensity": 0, "raman_active": false, "kinetic_energy": "Y 50%, La 37%"}, {"frequency_cm-1": 107, "symmetry": "Au", "relative_intensity": null, "raman_active": false, "kinetic_energy": "Y 74%, S 18%"}, {"frequency_cm-1": 118, "symmetry": "Au", "relative_intensity": null, "raman_active": false, "kinetic_energy": "S 71%, La 18%", "motion": "stretches La–S"}, {"frequency_cm-1": 122, "symmetry": "B2g", "relative_intensity": null, "raman_active": true, "kinetic_energy": "La 87%"}, {"frequency_cm-1": 128, "symmetry": "B3u (∥ a)", "relative_intensity": 32, "raman_active": false, "kinetic_energy": "S 54%, Y 24%, La 22%"}, {"frequency_cm-1": 136, "symmetry": "B1u (∥ c)", "relative_intensity": 60, "raman_active": false, "kinetic_energy": "Y 53%, S 46%"}, {"frequency_cm-1": 138, "symmetry": "B2u (∥ b)", "relative_intensity": 49, "raman_active": false, "kinetic_energy": "Y 50%, S 50%"}, {"frequency_cm-1": 144, "symmetry": "Ag", "relative_intensity": null, "raman_active": true, "kinetic_energy": "S 81%, La 19%", "motion": "stretches La–S"}, {"frequency_cm-1": 145, "symmetry": "B1g", "relative_intensity": null, "raman_active": true, "kinetic_energy": "S 74%, La 26%", "motion": "stretches La–S"}, {"frequency_cm-1": 149, "symmetry": "B3g", "relative_intensity": null, "raman_active": true, "kinetic_energy": "S 90%", "motion": "stretches La–S"}, {"frequency_cm-1": 150, "symmetry": "B1u (∥ c)", "relative_intensity": 3, "raman_active": false, "kinetic_energy": "S 71%, Y 27%"}, {"frequency_cm-1": 153, "symmetry": "B3u (∥ a)", "relative_intensity": 10, "raman_active": false, "kinetic_energy": "S 96%", "motion": "stretches La–S"}, {"frequency_cm-1": 163, "symmetry": "Ag", "relative_intensity": null, "raman_active": true, "kinetic_energy": "S 94%"}, {"frequency_cm-1": 165, "symmetry": "B2g", "relative_intensity": null, "raman_active": true, "kinetic_energy": "S 91%"}, {"frequency_cm-1": 165, "symmetry": "Au", "relative_intensity": null, "raman_active": false, "kinetic_energy": "Y 62%, S 38%"}, {"frequency_cm-1": 172, "symmetry": "B2g", "relative_intensity": null, "raman_active": true, "kinetic_energy": "S 90%", "motion": "stretches La–S"}, {"frequency_cm-1": 174, "symmetry": "B2u (∥ b)", "relative_intensity": 7, "raman_active": false, "kinetic_energy": "Y 51%, S 32%, La 17%"}, {"frequency_cm-1": 177, "symmetry": "B1u (∥ c)", "relative_intensity": 0, "raman_active": false, "kinetic_energy": "S 45%, Y 35%, La 21%"}, {"frequency_cm-1": 183, "symmetry": "B3u (∥ a)", "relative_intensity": 26, "raman_active": false, "kinetic_energy": "Y 45%, S 33%, La 22%"}, {"frequency_cm-1": 195, "symmetry": "B3u (∥ a)", "relative_intensity": 100, "raman_active": false, "kinetic_energy": "Y 58%, S 32%"}, {"frequency_cm-1": 212, "symmetry": "B1g", "relative_intensity": null, "raman_active": true, "kinetic_energy": "S 90%", "motion": "stretches La–S"}, {"frequency_cm-1": 214, "symmetry": "B1u (∥ c)", "relative_intensity": 47, "raman_active": false, "kinetic_energy": "Y 58%, S 22%, La 20%"}, {"frequency_cm-1": 218, "symmetry": "B2u (∥ b)", "relative_intensity": 76, "raman_active": false, "kinetic_energy": "S 60%, Y 39%", "motion": "stretches Y–S and La–S"}, {"frequency_cm-1": 221, "symmetry": "Au", "relative_intensity": null, "raman_active": false, "kinetic_energy": "S 54%, Y 43%", "motion": "stretches Y–S and La–S"}, {"frequency_cm-1": 227, "symmetry": "B3g", "relative_intensity": null, "raman_active": true, "kinetic_energy": "S 98%", "motion": "stretches La–S"}, {"frequency_cm-1": 231, "symmetry": "Ag", "relative_intensity": null, "raman_active": true, "kinetic_energy": "S 97%", "motion": "stretches La–S"}, {"frequency_cm-1": 237, "symmetry": "B1u (∥ c)", "relative_intensity": 59, "raman_active": false, "kinetic_energy": "S 58%, Y 40%", "motion": "stretches Y–S and La–S"}, {"frequency_cm-1": 243, "symmetry": "Ag", "relative_intensity": null, "raman_active": true, "kinetic_energy": "S 96%", "motion": "stretches La–S"}, {"frequency_cm-1": 243, "symmetry": "B2g", "relative_intensity": null, "raman_active": true, "kinetic_energy": "S 95%", "motion": "stretches La–S"}, {"frequency_cm-1": 245, "symmetry": "B3u (∥ a)", "relative_intensity": 46, "raman_active": false, "kinetic_energy": "S 73%, Y 22%", "motion": "stretches La–S"}, {"frequency_cm-1": 271, "symmetry": "B3u (∥ a)", "relative_intensity": 13, "raman_active": false, "kinetic_energy": "S 68%, Y 31%", "motion": "stretches Y–S and La–S"}, {"frequency_cm-1": 271, "symmetry": "B1u (∥ c)", "relative_intensity": 12, "raman_active": false, "kinetic_energy": "S 96%", "motion": "stretches La–S"}, {"frequency_cm-1": 274, "symmetry": "B3g", "relative_intensity": null, "raman_active": true, "kinetic_energy": "S 100%", "motion": "stretches Y–S"}, {"frequency_cm-1": 276, "symmetry": "B2g", "relative_intensity": null, "raman_active": true, "kinetic_energy": "S 99%", "motion": "stretches La–S"}, {"frequency_cm-1": 277, "symmetry": "Au", "relative_intensity": null, "raman_active": false, "kinetic_energy": "S 81%, Y 19%", "motion": "stretches Y–S"}, {"frequency_cm-1": 281, "symmetry": "B2u (∥ b)", "relative_intensity": 56, "raman_active": false, "kinetic_energy": "S 85%, Y 15%", "motion": "stretches Y–S"}, {"frequency_cm-1": 284, "symmetry": "B1g", "relative_intensity": null, "raman_active": true, "kinetic_energy": "S 100%", "motion": "stretches Y–S"}, {"frequency_cm-1": 288, "symmetry": "B2u (∥ b)", "relative_intensity": 14, "raman_active": false, "kinetic_energy": "S 81%, Y 19%", "motion": "stretches Y–S"}, {"frequency_cm-1": 289, "symmetry": "Ag", "relative_intensity": null, "raman_active": true, "kinetic_energy": "S 100%", "motion": "stretches Y–S"}, {"frequency_cm-1": 292, "symmetry": "B3u (∥ a)", "relative_intensity": 93, "raman_active": false, "kinetic_energy": "S 86%", "motion": "stretches Y–S"}, {"frequency_cm-1": 295, "symmetry": "Au", "relative_intensity": null, "raman_active": false, "kinetic_energy": "S 87%", "motion": "stretches Y–S"}, {"frequency_cm-1": 302, "symmetry": "B1u (∥ c)", "relative_intensity": 53, "raman_active": false, "kinetic_energy": "S 88%", "motion": "stretches Y–S"}, {"frequency_cm-1": 320, "symmetry": "B1g", "relative_intensity": null, "raman_active": true, "kinetic_energy": "S 97%", "motion": "stretches Y–S"}, {"frequency_cm-1": 339, "symmetry": "B2g", "relative_intensity": null, "raman_active": true, "kinetic_energy": "S 100%", "motion": "stretches Y–S"}, {"frequency_cm-1": 345, "symmetry": "B3g", "relative_intensity": null, "raman_active": true, "kinetic_energy": "S 100%", "motion": "stretches Y–S"}]}, "structure": {"cell": {"a": 7.423, "b": 9.981, "c": 6.764}, "sites": [["La", "4c", 0.0918, 0.25, 0.4653], ["Y", "4a", 0, 0, 0], ["S", "4c", 0.4458, 0.25, 0.6426], ["S", "8d", 0.1869, 0.5704, 0.6777]], "relaxed_in": "r²SCAN+rVV10", "starting_structure": "a guess, made by putting other elements into another crystal's structure, and relaxing or resizing it with learned potentials"}, "ground_state": {"method": "r²SCAN+rVV10", "program": "dft", "energy_above_hull_meV_per_atom": 26, "magnetic_order": "none"}, "notes_on_the_results": {"notes": ["The second strongest line, at 292 cm⁻¹, is 93% as strong as the strongest, so a small error could make them change places.", "The Born charges, as means over directions and each element's atoms, are 4.18 for La, 3.97 for Y and −2.72 for S. A line's dipole needn't follow from the mean Born charges, since their principal values run from −3.46 to −1.81 for S.", "The remaining notes are on the crystal's structure and ground state.", "The crystal lies 26 meV per atom above another structure of this formula, one from the Materials Project in space group P2_1/m."]}, "run_times": {"this_property": ["r²SCAN+rVV10 finite-difference Γ-point phonons with their ground state (20 atoms, 36 k-points): 2.8 min on 16 vCPUs (Intel Xeon).", "r²SCAN DFPT permittivity and Born charges with their ground state (20 atoms, 36 k-points, further k-points of its own for the field's response): 91 s on 16 vCPUs (Intel Xeon).", "Together these used 69 vCPU-minutes."]}}